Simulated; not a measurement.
{"series": "Exchange of X in WX6 with NH3, in the gas", "what_changes": "the ligand X", "about": "These values are gathered from the members' own records, and the series may have further members that aren't given here. A pair of members is compared in the methods that have both. The methods disagree on it if two put it in opposite orders, each by more than any stated margin, and it's otherwise too close to tell if one is within that margin. Signs are counted likewise. A percentage is null where the mean size is within the margin. Agreement between methods doesn't show that they're right.", "quantities": [{"quantity": "the reaction's enthalpy at 298 K, in kJ/mol", "methods_and_checks": ["Single points, in Gaussian bases, on PBE0-D3(BJ) structures, with shared vibrational and spin–orbit terms. CCSD(T) is in a triple-zeta basis, with MP2's correction to quadruple zeta. A member may never have been made. The check that follows covers only the members that are marked as within it. On 30 measured exchange enthalpies (nearly all the mean, per ligand, of replacing all of a centre's halides, methyls or hydrides with HF or water), ωB97M-V is off by a mean of 5 kJ/mol (11%), and passes the marks that were set beforehand."], "members": [{"member": "WH6 (X = H)", "ωB97M-V": -107.9, "PBE0-D3(BJ)": -105.1, "r²SCAN-D4": -113.3, "ωB97M(2)": -114.5, "CCSD(T)": -112.8}, {"member": "WMe6 (X = Me)", "ωB97M-V": -90.9, "PBE0-D3(BJ)": -87.6, "r²SCAN-D4": -92.2, "ωB97M(2)": -92.9, "CCSD(T)": -92.6}, {"member": "WEt6 (X = Et)", "ωB97M-V": -108.4, "PBE0-D3(BJ)": -104.4, "r²SCAN-D4": -106.0, "ωB97M(2)": -114.3, "CCSD(T)": -111.4}, {"member": "WF6 (X = F)", "ωB97M-V": 45.4, "PBE0-D3(BJ)": 40.1, "r²SCAN-D4": 52.4, "ωB97M(2)": 42.9, "CCSD(T)": 38.3}, {"member": "WCl6 (X = Cl)", "ωB97M-V": -5.6, "PBE0-D3(BJ)": 5.6, "r²SCAN-D4": 10.4, "ωB97M(2)": -5.3, "CCSD(T)": -11.1}, {"member": "WBr6 (X = Br)", "ωB97M-V": -9.1, "PBE0-D3(BJ)": 9.4, "r²SCAN-D4": 11.8, "ωB97M(2)": 1.5, "CCSD(T)": -7.5}, {"member": "WI6 (X = I)", "ωB97M-V": -19.9, "PBE0-D3(BJ)": 10.2, "r²SCAN-D4": 9.2, "ωB97M(2)": 3.3, "CCSD(T)": -6.0}, {"member": "W(NMe2)6 (X = NMe2, dimethylamido)", "ωB97M-V": 16.6, "PBE0-D3(BJ)": 13.7, "r²SCAN-D4": 16.0, "ωB97M(2)": 24.7}, {"member": "W(NEtMe)6 (X = NEtMe, ethylmethylamido)", "ωB97M-V": -3.9, "PBE0-D3(BJ)": -6.0, "r²SCAN-D4": -5.4, "ωB97M(2)": 4.7}, {"member": "W(NEt2)6 (X = NEt2, diethylamido)", "ωB97M-V": -24.1, "PBE0-D3(BJ)": -22.3, "r²SCAN-D4": -26.2, "ωB97M(2)": -13.2}, {"member": "W(OMe)6 (X = OMe, methoxo)", "ωB97M-V": 49.4, "PBE0-D3(BJ)": 44.6, "r²SCAN-D4": 52.3, "ωB97M(2)": 50.7, "CCSD(T)": 49.9}, {"member": "W(OEt)6 (X = OEt, ethoxo)", "ωB97M-V": 52.3, "PBE0-D3(BJ)": 46.7, "r²SCAN-D4": 53.1, "ωB97M(2)": 52.7}, {"member": "W(OiPr)6 (X = OiPr, isopropoxo)", "ωB97M-V": 66.6, "PBE0-D3(BJ)": 58.5, "r²SCAN-D4": 64.7, "ωB97M(2)": 67.2}, {"member": "W(OtBu)6 (X = OtBu, tert-butoxo)", "ωB97M-V": 48.5, "PBE0-D3(BJ)": 42.1, "r²SCAN-D4": 44.6, "ωB97M(2)": 46.2}], "agreement": {"margin": 4.0, "all methods": {"on_each_member's_sign": {"agree": 10, "disagree": 4}, "on_each_pair's_order": {"agree": 77, "disagree": 4, "too_close_to_tell": 10}}, "PBE0-D3(BJ) against ωB97M-V": {"on_each_member's_sign": {"agree": 10, "disagree": 3, "too_close_to_tell": 1}, "on_each_pair's_order": {"agree": 78, "disagree": 3, "too_close_to_tell": 10}, "mean_difference": 2.61, "mean_absolute_difference_as_percent_of_the_mean_size": 16.5, "mean_absolute_difference_in_changes_between_members_as_percent_of_their_mean_size": 16.9}, "r²SCAN-D4 against ωB97M-V": {"on_each_member's_sign": {"agree": 10, "disagree": 3, "too_close_to_tell": 1}, "on_each_pair's_order": {"agree": 78, "disagree": 2, "too_close_to_tell": 11}, "mean_difference": 4.46, "mean_absolute_difference_as_percent_of_the_mean_size": 14.8, "mean_absolute_difference_in_changes_between_members_as_percent_of_their_mean_size": 15.8}, "ωB97M(2) against ωB97M-V": {"on_each_member's_sign": {"agree": 11, "disagree": 0, "too_close_to_tell": 3}, "on_each_pair's_order": {"agree": 79, "disagree": 1, "too_close_to_tell": 11}, "mean_difference": 3.19, "mean_absolute_difference_as_percent_of_the_mean_size": 12.8, "mean_absolute_difference_in_changes_between_members_as_percent_of_their_mean_size": 13.2}, "CCSD(T) against ωB97M-V": {"on_each_member's_sign": {"agree": 8, "disagree": 0}, "on_each_pair's_order": {"agree": 23, "disagree": 1, "too_close_to_tell": 4}, "mean_difference": -0.775, "mean_absolute_difference_as_percent_of_the_mean_size": 8.7, "mean_absolute_difference_in_changes_between_members_as_percent_of_their_mean_size": 9.4}}}, {"quantity": "the saddle point's enthalpy over the separate reactants at 298 K, in kJ/mol", "methods_and_checks": ["Single points, in Gaussian bases, on PBE0-D3(BJ) structures, with shared vibrational and spin–orbit terms. CCSD(T) is in a triple-zeta basis, with MP2's correction to quadruple zeta. A member may never have been made. The check that follows covers only the members that are marked as within it. A check on 9 measured activation energies (of β-hydride elimination from alkyls of B, Al and Ga, and of the decay of SiH4, Si2H6 and GeH4) missed its marks, as only 5 gave a saddle in PBE0. With ωB97M-V added for such saddles, 9 of the same cases give one, and ωB97M-V is off by a mean of 10 kJ/mol (6.3%), and most on Si2H6, whose saddle lies under its products. Its changes between like molecules are 83% off, and too few are clear for a verdict. Any complex of the two reactants isn't calculated here. Where a Lewis acid meets a base such as NH3 or H2O, the barrier from their complex can be higher by 100 kJ/mol or more."], "members": [{"member": "WH6 (X = H)", "note": "The saddle lies below the separate reactants, which first bind to each other.", "ωB97M-V": -4.4, "PBE0-D3(BJ)": -12.6, "r²SCAN-D4": -15.2, "ωB97M(2)": -10.0, "CCSD(T)": -1.9}, {"member": "WMe6 (X = Me)", "ωB97M-V": 59.4, "PBE0-D3(BJ)": 58.5, "r²SCAN-D4": 54.5, "ωB97M(2)": 57.1, "CCSD(T)": 59.6}, {"member": "WEt6 (X = Et)", "ωB97M-V": 72.5, "PBE0-D3(BJ)": 63.6, "r²SCAN-D4": 59.0, "ωB97M(2)": 75.2, "CCSD(T)": 73.7}, {"member": "WF6 (X = F)", "ωB97M-V": 88.1, "PBE0-D3(BJ)": 84.2, "r²SCAN-D4": 84.1, "ωB97M(2)": 90.9, "CCSD(T)": 97.0}, {"member": "WCl6 (X = Cl)", "ωB97M-V": 72.2, "PBE0-D3(BJ)": 68.2, "r²SCAN-D4": 68.8, "ωB97M(2)": 74.6, "CCSD(T)": 74.6}, {"member": "W(NMe2)6 (X = NMe2, dimethylamido)", "ωB97M-V": 248.4, "PBE0-D3(BJ)": 246.3, "r²SCAN-D4": 238.7, "ωB97M(2)": 250.3}, {"member": "W(NEtMe)6 (X = NEtMe, ethylmethylamido)", "ωB97M-V": 253.3, "PBE0-D3(BJ)": 254.2, "r²SCAN-D4": 247.6, "ωB97M(2)": 260.8}, {"member": "W(NEt2)6 (X = NEt2, diethylamido)", "ωB97M-V": 277.9, "PBE0-D3(BJ)": 282.7, "r²SCAN-D4": 272.7, "ωB97M(2)": 283.2}, {"member": "W(OMe)6 (X = OMe, methoxo)", "ωB97M-V": 82.6, "PBE0-D3(BJ)": 81.8, "r²SCAN-D4": 79.4, "ωB97M(2)": 81.1, "CCSD(T)": 85.2}, {"member": "W(OEt)6 (X = OEt, ethoxo)", "ωB97M-V": 102.9, "PBE0-D3(BJ)": 101.4, "r²SCAN-D4": 98.7, "ωB97M(2)": 103.3}, {"member": "W(OiPr)6 (X = OiPr, isopropoxo)", "ωB97M-V": 117.2, "PBE0-D3(BJ)": 114.1, "r²SCAN-D4": 112.5, "ωB97M(2)": 118.3}, {"member": "W(OtBu)6 (X = OtBu, tert-butoxo)", "ωB97M-V": 183.3, "PBE0-D3(BJ)": 187.7, "r²SCAN-D4": 179.4, "ωB97M(2)": 181.0}], "agreement": {"margin": 4.0, "all methods": {"on_each_member's_sign": {"agree": 11, "disagree": 0, "too_close_to_tell": 1}, "on_each_pair's_order": {"agree": 64, "disagree": 0, "too_close_to_tell": 2}}, "PBE0-D3(BJ) against ωB97M-V": {"on_each_member's_sign": {"agree": 12, "disagree": 0}, "on_each_pair's_order": {"agree": 64, "disagree": 0, "too_close_to_tell": 2}, "mean_difference": -1.94, "mean_absolute_difference_as_percent_of_the_mean_size": 2.8, "mean_absolute_difference_in_changes_between_members_as_percent_of_their_mean_size": 4.8}, "r²SCAN-D4 against ωB97M-V": {"on_each_member's_sign": {"agree": 12, "disagree": 0}, "on_each_pair's_order": {"agree": 65, "disagree": 0, "too_close_to_tell": 1}, "mean_difference": -6.1, "mean_absolute_difference_as_percent_of_the_mean_size": 4.7, "mean_absolute_difference_in_changes_between_members_as_percent_of_their_mean_size": 3.4}, "ωB97M(2) against ωB97M-V": {"on_each_member's_sign": {"agree": 12, "disagree": 0}, "on_each_pair's_order": {"agree": 65, "disagree": 0, "too_close_to_tell": 1}, "mean_difference": 1.03, "mean_absolute_difference_as_percent_of_the_mean_size": 2.3, "mean_absolute_difference_in_changes_between_members_as_percent_of_their_mean_size": 4.1}, "CCSD(T) against ωB97M-V": {"on_each_member's_sign": {"agree": 5, "disagree": 0, "too_close_to_tell": 1}, "on_each_pair's_order": {"agree": 14, "disagree": 0, "too_close_to_tell": 1}, "mean_difference": 2.97, "mean_absolute_difference_as_percent_of_the_mean_size": 4.7, "mean_absolute_difference_in_changes_between_members_as_percent_of_their_mean_size": 9.0}}}]}